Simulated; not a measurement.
{"property": "core-level binding energies and their shifts (XPS)", "surface": "bare Ta(110)", "species": "OH (hydroxyl radical), after a reaction on the surface. It is split into O (bonded to the surface's Ta) and H (bonded to the surface's Ta). Within the adsorbate 1 O–H bond opened.", "structure_from": "r²SCAN+rVV10 in our DFT code relaxed it, after a search with a learned potential. That search was for the whole adsorbate and met this product on the way, so other products may lie lower, and the barrier to it wasn't calculated. In that functional it lies at -6.95 eV from the clean slab and the free adsorbate.", "series": ["Core levels of the products of the adsorption of OHx on bare Ta(110), changing the number of H", "Core levels of the products of the adsorption of OH on the close-packed faces of bare metals, changing the metal"], "slab": "The slab was cut from the bulk crystal, with 4 atomic layers. The lowest 2 are held at the bulk's places. Here its cell has 64 Ta, O and H in all, on 1.23 nm², which makes 0.81 of the added species per nm².", "definition": "A binding energy is the energy that takes one electron out of that atom's core shell, with the other electrons relaxed and the nuclei held, as in the main line of an X-ray photoelectron spectrum (XPS). It counts from the Fermi level. For a shift from a gas, the clean face's work function is added. A shift is this line less the other, so that a positive one is a higher binding energy. Its initial-state part is the change in the depth of the shell's Kohn–Sham level without a hole, and its final-state part is the rest, which is negative where the hole is better screened. Satellites, multiplets and vibrations are left out.", "method": "Plane-wave PAW DFT in VASP 6.6.1, in r²SCAN, RPBE and PBEsol, all on that one structure, with a cutoff of 450 eV, real-space projectors, Gaussian smearing of 0.15 eV, a shifted 3×3 mesh, and the Coulomb kernel cut off across the vacuum. The PAW files are Ta_pv, O and H. Each energy is the difference of two self-consistent total energies, with and without the hole (ΔSCF). The hole is spherical and has no spin, and the rest of the core is frozen. The runs have no spin. The electron goes to the Fermi level. Our own classical correction, for a charge and its mirror image with the calculated dipole, takes out the repulsion of the hole's periodic images. Charges are Bader's, from critic2, and count the hole's own. They're only a rough guide to a shift, since a hole makes its atom's basin swell, and the border between two atoms of one element moves easily. So a species' gain of Bader electrons overstates what the hole draws from the slab, most of all where its atom is bonded to the surface. A bond here is a distance within about 0.4 Å of the sum of two covalent radii.", "scale": "The calculation gives only differences, so each functional is made to match one measured line of each element, which no shift depends on: O 1s at 539.9 eV in H2O gas (as given by Ozaki et al., 2016); Ta 4f7/2 at 21.6 eV from the Fermi level in tantalum (as given by the X-Ray Data Booklet).", "known_errors": "Our lab check was on faces of metals, clean and with atoms or small molecules. r²SCAN missed 19 measured shifts of the substrate's own top atoms by 0.07 eV on average, or 20% of their mean size (RPBE by 0.06 eV and PBEsol by 0.06 eV), and by 0.1 at most, and had the right sign in 15 of the 15 of 0.2 eV or more. It missed 34 binding energies by 0.20 eV on average, or 0.05% (RPBE by 0.26 eV and PBEsol by 0.27 eV), and by 0.7 at most. In a change of those from one species or surface to another it missed by 0.29 eV, or 23% of the changes' mean size. That met our own marks. On the molecules by which we chose the PAW files, r²SCAN's shifts differed on average from those of all-electron PySCF, whose whole core relaxes, by 0.03 eV for O (2%; 8 molecules; 0.05 eV in the final-state part alone) and 0.19 eV for Ta (6%; 3 molecules; 0.07 eV in the final-state part alone). In tests on Al, Cu or Ru, a line moved by 0.02 eV on average and 0.07 at most with the holes twice as far apart, at the same coverage (6 holes, in PBEsol); by 0.01 eV on average and 0.02 at most with a finer k-mesh (6 holes, in PBEsol); by 0.04 eV on average and 0.14 at most with a cutoff of 600 eV and exact projectors (6 holes, in r²SCAN). At the top of a tall species the holes' distance moved one by 0.11 eV. No thicker slab of a metal was tested. No shift of a surface species from a free molecule was checked against measurements, and such a one also has the error of the face's vacuum level. The lines are for this coverage, and include the field of the species in the other cells. In three PBEsol tests outside metals, a quarter of the coverage moved a line by 0.14 to 0.37 eV, or 14 to 27% of the species' change to the vacuum level. A line also depends on its structure: bonds 0.02 Å shorter moved one molecule's Hf 4f by 0.22 eV.", "substrate": {"about": "Its own lines are of a hole in a supercell of 64 atoms of the bulk crystal, at the slab's calculated lattice. The scales' crystals have lattices of their own, so even a pure metal's line can differ a little from the one that sets its scale.", "binding_energy_eV": {"Ta 4f7/2": {"r²SCAN": 21.57, "RPBE": 21.57, "PBEsol": 21.57}}, "clean_face's_work_function_eV": {"r²SCAN": 4.89, "RPBE": 4.66, "PBEsol": 4.88}, "work_function_with_the_species_in_r²SCAN_eV": 4.77}, "lines": [{"line": "O 1s", "atom": "O1", "which_is": "O, bonded to 3 Ta of the surface", "atoms_like_it_with_itself": 1, "bond_lengths_ang": {"surface Ta": [2.01, 2.05, 2.06]}, "height_over_the_clean_face's_outermost_heavy_atom_ang": 1.1, "binding_energy_eV": {"r²SCAN": 530.53, "RPBE": 530.56, "PBEsol": 530.74}, "shifts": [{"from": "free H2O's O bonded to 2 H", "eV": {"r²SCAN": -4.48, "RPBE": -4.68, "PBEsol": -4.28}, "initial-state_part_in_r²SCAN_eV": 1.35, "final-state_part_in_r²SCAN_eV": -5.83}], "in_r²SCAN": {"bader_charge_without_and_with_the_hole_e": [-1.23, -0.81], "species'_gain_of_bader_electrons_with_the_hole": 0.57, "correction_for_the_hole's_images_already_included_eV": 0.0}}, {"line": "Ta 4f7/2", "atom": "Ta2", "which_is": "surface Ta bonded to H and 10 Ta, and to O of the species", "atoms_like_it_with_itself": 1, "bond_lengths_ang": {"H": [2.02], "Ta": "2.80 to 3.33", "species O": [2.05]}, "height_over_the_clean_face's_outermost_heavy_atom_ang": 0.1, "binding_energy_eV": {"r²SCAN": 22.38, "RPBE": 22.32, "PBEsol": 22.31}, "shifts": [{"from": "the substrate's own line", "eV": {"r²SCAN": 0.81, "RPBE": 0.76, "PBEsol": 0.75}, "initial-state_part_in_r²SCAN_eV": 0.88, "final-state_part_in_r²SCAN_eV": -0.07}], "in_r²SCAN": {"bader_charge_without_and_with_the_hole_e": [0.56, -0.13], "correction_for_the_hole's_images_already_included_eV": 0.0}}, {"line": "Ta 4f7/2", "atom": "Ta3", "which_is": "surface Ta bonded to H and 10 Ta", "atoms_like_it_with_itself": 2, "bond_lengths_ang": {"H": [2.04], "Ta": "2.77 to 3.33"}, "height_over_the_clean_face's_outermost_heavy_atom_ang": 0.0, "binding_energy_eV": {"r²SCAN": 22.01, "RPBE": 21.98, "PBEsol": 21.99}, "shifts": [{"from": "the substrate's own line", "eV": {"r²SCAN": 0.45, "RPBE": 0.42, "PBEsol": 0.42}, "initial-state_part_in_r²SCAN_eV": 0.56, "final-state_part_in_r²SCAN_eV": -0.11}], "in_r²SCAN": {"bader_charge_without_and_with_the_hole_e": [0.05, -0.63], "range_of_the_like_atoms'_initial-state_shifts_from_this_one_eV": [0.0, 0.05], "correction_for_the_hole's_images_already_included_eV": 0.0}}, {"line": "Ta 4f7/2", "atom": "Ta4", "which_is": "surface Ta bonded to 10 Ta, and to O of the species", "atoms_like_it_with_itself": 2, "bond_lengths_ang": {"Ta": "2.79 to 3.47", "species O": [2.06]}, "height_over_the_clean_face's_outermost_heavy_atom_ang": 0.1, "binding_energy_eV": {"r²SCAN": 22.29, "RPBE": 22.23, "PBEsol": 22.23}, "shifts": [{"from": "the substrate's own line", "eV": {"r²SCAN": 0.73, "RPBE": 0.67, "PBEsol": 0.66}, "initial-state_part_in_r²SCAN_eV": 0.83, "final-state_part_in_r²SCAN_eV": -0.1}], "in_r²SCAN": {"bader_charge_without_and_with_the_hole_e": [0.3, -0.38], "range_of_the_like_atoms'_initial-state_shifts_from_this_one_eV": [0.0, 0.07], "correction_for_the_hole's_images_already_included_eV": 0.0}}], "agreement_of_the_functionals": {"shifts_whose_sign_they_agree_on": 4, "shifts_whose_sign_they_disagree_on": 0, "their_mean_span": "0.14 eV, or 9% of the shifts' mean size"}, "clean_face's_top_atoms'_binding_energies_in_r²SCAN_eV": ["Ta bonded to 10 Ta, 0.0 Å deep: 21.91", "Ta bonded to 14 Ta, 2.2 Å deep: 21.58"], "structure": {"about": "In Å, with z along the outward normal. The atoms with lines are numbered, and the rest of the species and the slab's nearest atoms follow.", "cell_ang": [[11.41, 0.0, 0.0], [-3.803, 10.757, 0.0], [0.0, 0.0, 19.0]], "atoms": ["O1 0.00 0.00 0.00", "Ta2 1.50 0.91 -1.06", "Ta3 -7.00 0.89 -1.07", "Ta4 -1.44 1.06 -1.03", "Ta -0.32 -1.69 -1.04", "H 2.94 -0.08 -0.05", "Ta -4.23 0.93 -1.09", "Ta -7.91 -0.43 -3.34", "Ta -2.27 3.72 -1.09", "Ta 0.64 -0.43 -3.37", "Ta -0.33 2.27 -3.33", "Ta -6.02 2.26 -3.35", "Ta -2.21 -0.41 -3.33", "Ta -7.93 3.58 -1.13", "Ta 2.54 2.26 -3.35", "Ta 0.60 3.64 -1.12", "Ta -5.95 -1.83 -1.12", "Ta 2.65 -1.82 -1.12", "Ta -3.17 2.27 -3.32", "Ta -5.07 -0.43 -3.35", "Ta -3.16 -1.76 -1.14", "Ta -5.10 3.62 -1.11"]}, "run_times": ["the ground state of a slab in VASP, in PBEsol and then RPBE and then r²SCAN (66 atoms): 1,565 s on 16 vCPUs (Intel Xeon).", "a core hole of a slab in VASP, in PBEsol and then RPBE and then r²SCAN, 4 runs (66 atoms): 1,611 to 2,008 s each on 16 vCPUs (AMD EPYC, Intel Xeon)."]}